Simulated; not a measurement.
{"formula": "ThSnI6", "space_group": "P-31c", "property": "electric field gradients and quadrupole couplings", "method": {"name": "r²SCAN+rVV10", "program": "dft", "known_error": "In our tests on 74 crystals, 83 quadrupole couplings of various elements lay typically 10% from the measured ones, and within 25% four times in five, though small ones can be far off."}, "notes": ["The gradients are for atoms at rest. Vzz is the tensor's principal value of largest size. A coupling is the size of eQVzz/h, for the isotope's tabulated quadrupole moment Q (Stone, IAEA, INDC(NDS)-0833, 2021).", "Spin–orbit coupling is left out, which can move the gradients at and beside Th, Sn and I. In our tests it moved some heavy elements' by next to nothing, and Bi's in Bi₂Se₃ by over half.", "We haven't compared a gradient at Th with measurement, so the known error doesn't cover it.", "The remaining notes are on the crystal's structure and ground state.", "The gap of a halide in r²SCAN+rVV10 is typically 25 to 35% too narrow, by our tests.", "With spin–orbit coupling a gap in r²SCAN+rVV10 is usually too narrow, so it needn't be nearer the real one than the gap without."], "structure": {"cell": {"a": 7.571, "c": 13.997}, "sites": [["Th", "2c", "1/3", "2/3", 0.25], ["Sn", "2b", 0, 0, 0], ["I", "12i", -0.0092, 0.3415, 0.1257]], "relaxed_in": "r²SCAN+rVV10", "starting_structure": "a calculated one from the Materials Project"}, "values": {"sites": {"Th": {"Vzz_1e21_V_per_m2": 0.24, "asymmetry": 0.0, "isotope": "229Th", "quadrupole_coupling_size_MHz": 18.4, "highest_NQR_line_MHz": 5.51}, "Sn": {"Vzz_1e21_V_per_m2": 0.29, "asymmetry": 0.0}, "I": {"Vzz_1e21_V_per_m2": 24.8, "asymmetry": 0.44, "Vzz_axis": "at 38° to its shortest bond (to Th)", "isotope": "127I", "quadrupole_coupling_size_MHz": 412, "highest_NQR_line_MHz": 119}}}, "ground_state": {"method": "r²SCAN+rVV10", "program": "dft", "energy_above_hull_meV_per_atom": 39, "magnetic_order": "none"}, "notes_on_the_results": {"notes": ["By Löwdin's projections, I's p orbital along the axis of Vzz holds 1.61 electrons, and the two across it 1.82 each on average. These counts move charge from anions to cations, so they compare only between sites with like neighbours, and to about 0.03 electron. In our tests such counts followed large changes of a gradient, but not always those of about 10%."]}, "run_times": {"this_property": ["r²SCAN+rVV10 single point with electric field gradients (16 atoms, 75 k-points): 14 s on 16 vCPUs (AMD EPYC).", "r²SCAN+rVV10 single point (16 atoms, 75 k-points): 15 s on 16 vCPUs (AMD EPYC).", "Together these used 7.7 vCPU-minutes."]}}